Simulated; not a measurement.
{"series": "Ions by the loss of Cp from SiCpMeₙ, in the gas", "what_changes": "the number of Me ligands, n", "about": "These values are gathered from the members' own records, and the series may have further members that aren't given here. A pair of members is compared in the methods that have both. The methods disagree on it if two put it in opposite orders, each by more than any stated margin, and it's otherwise too close to tell if one is within that margin. Signs are counted likewise. A percentage is null where the mean size is within the margin. Agreement between methods doesn't show that they're right.", "quantities": [{"quantity": "the threshold at 0 K of dissociative attachment, with the electron on what is lost, in eV", "methods_and_checks": ["A threshold is the least energy that an electron has to bring for the parts at rest, with no barrier or resonance calculated, and a negative one means that the step gives out energy. Single points in PySCF, in a triple-zeta basis with diffuse functions (quadruple zeta for CCSD(T)), on ωB97X-D3(BJ) structures, with a shared spin–orbit shift and, unless the value is vertical, zero-point energy. A member may never have been made. Each ion has the lowest form that any start reached. Other isomers weren't searched for, and may lie lower. Thresholds of attachment aren't checked against measurements."], "members": [{"member": "e⁻ + SiCp → Si + Cp⁻", "ωB97M-V": 1.3, "PBE0-D3(BJ)": 1.42, "r²SCAN-D4": 1.37, "B2GP-PLYP-D3(BJ)": 1.22, "CCSD(T)": 1.19}, {"member": "e⁻ + SiCpMe → SiMe + Cp⁻", "ωB97M-V": 1.28, "PBE0-D3(BJ)": 1.29, "r²SCAN-D4": 1.23, "B2GP-PLYP-D3(BJ)": 1.23, "CCSD(T)": 1.21}, {"member": "e⁻ + SiCpMe2 → SiMe2 + Cp⁻", "ωB97M-V": 0.07, "PBE0-D3(BJ)": 0.43, "r²SCAN-D4": 0.48, "B2GP-PLYP-D3(BJ)": 0.26, "CCSD(T)": 0.21}, {"member": "e⁻ + SiCpMe3 → SiMe3 + Cp⁻", "ωB97M-V": 1.52, "PBE0-D3(BJ)": 1.36, "r²SCAN-D4": 1.27, "B2GP-PLYP-D3(BJ)": 1.42, "CCSD(T)": 1.49}], "agreement": {"margin": 0.05, "all methods": {"on_each_member's_sign": {"agree": 4, "disagree": 0}, "on_each_pair's_order": {"agree": 3, "disagree": 1, "too_close_to_tell": 2}}, "PBE0-D3(BJ) against ωB97M-V": {"on_each_member's_sign": {"agree": 4, "disagree": 0}, "on_each_pair's_order": {"agree": 4, "disagree": 1, "too_close_to_tell": 1}, "mean_difference": 0.0825, "mean_absolute_difference_as_percent_of_the_mean_size": 15.6, "mean_absolute_difference_in_changes_between_members_as_percent_of_their_mean_size": 38.2}, "r²SCAN-D4 against ωB97M-V": {"on_each_member's_sign": {"agree": 4, "disagree": 0}, "on_each_pair's_order": {"agree": 3, "disagree": 1, "too_close_to_tell": 2}, "mean_difference": 0.045, "mean_absolute_difference_as_percent_of_the_mean_size": 18.7, "mean_absolute_difference_in_changes_between_members_as_percent_of_their_mean_size": 48.1}, "B2GP-PLYP-D3(BJ) against ωB97M-V": {"on_each_member's_sign": {"agree": 4, "disagree": 0}, "on_each_pair's_order": {"agree": 5, "disagree": 0, "too_close_to_tell": 1}, "mean_difference": -0.01, "mean_absolute_difference_as_percent_of_the_mean_size": 10.1, "mean_absolute_difference_in_changes_between_members_as_percent_of_their_mean_size": 20.6}, "CCSD(T) against ωB97M-V": {"on_each_member's_sign": {"agree": 4, "disagree": 0}, "on_each_pair's_order": {"agree": 5, "disagree": 0, "too_close_to_tell": 1}, "mean_difference": -0.0175, "mean_absolute_difference_as_percent_of_the_mean_size": 8.4, "mean_absolute_difference_in_changes_between_members_as_percent_of_their_mean_size": 18.1}}}, {"quantity": "the threshold at 0 K of dissociative ionisation, in eV", "methods_and_checks": ["A threshold is the least energy that an electron has to bring for the parts at rest, with no barrier or resonance calculated, and a negative one means that the step gives out energy. Single points in PySCF, in a triple-zeta basis with diffuse functions (quadruple zeta for CCSD(T)), on ωB97X-D3(BJ) structures, with a shared spin–orbit shift and, unless the value is vertical, zero-point energy. A member may never have been made. Each ion has the lowest form that any start reached. Other isomers weren't searched for, and may lie lower. The check that follows covers only the members that are marked as within it. On 16 measured thresholds of dissociative ionisation (of halomethanes, three hydrides and three carbonyls), ωB97M-V is off by a mean of 0.25 eV (2.1%), which passes the limit of 3% that was set beforehand, as do its trends."], "members": [{"member": "e⁻ + SiCp → Si⁺ + Cp + 2 e⁻", "ωB97M-V": 10.97, "PBE0-D3(BJ)": 11.35, "r²SCAN-D4": 11.35, "B2GP-PLYP-D3(BJ)": 11.06, "CCSD(T)": 11.11}, {"member": "e⁻ + SiCpMe → SiMe⁺ + Cp + 2 e⁻", "ωB97M-V": 9.85, "PBE0-D3(BJ)": 10.12, "r²SCAN-D4": 10.09, "B2GP-PLYP-D3(BJ)": 10.01, "CCSD(T)": 10.03}, {"member": "e⁻ + SiCpMe2 → SiMe2⁺ + Cp + 2 e⁻", "ωB97M-V": 9.6, "PBE0-D3(BJ)": 9.72, "r²SCAN-D4": 9.65, "B2GP-PLYP-D3(BJ)": 9.74, "CCSD(T)": 9.87}, {"member": "e⁻ + SiCpMe3 → SiMe3⁺ + Cp + 2 e⁻", "ωB97M-V": 9.35, "PBE0-D3(BJ)": 9.33, "r²SCAN-D4": 9.26, "B2GP-PLYP-D3(BJ)": 9.42, "CCSD(T)": 9.56}], "agreement": {"margin": 0.05, "all methods": {"on_each_member's_sign": {"agree": 4, "disagree": 0}, "on_each_pair's_order": {"agree": 6, "disagree": 0}}, "PBE0-D3(BJ) against ωB97M-V": {"on_each_member's_sign": {"agree": 4, "disagree": 0}, "on_each_pair's_order": {"agree": 6, "disagree": 0}, "mean_difference": 0.188, "mean_absolute_difference_as_percent_of_the_mean_size": 2.0, "mean_absolute_difference_in_changes_between_members_as_percent_of_their_mean_size": 26.4}, "r²SCAN-D4 against ωB97M-V": {"on_each_member's_sign": {"agree": 4, "disagree": 0}, "on_each_pair's_order": {"agree": 6, "disagree": 0}, "mean_difference": 0.145, "mean_absolute_difference_as_percent_of_the_mean_size": 1.9, "mean_absolute_difference_in_changes_between_members_as_percent_of_their_mean_size": 31.3}, "B2GP-PLYP-D3(BJ) against ωB97M-V": {"on_each_member's_sign": {"agree": 4, "disagree": 0}, "on_each_pair's_order": {"agree": 6, "disagree": 0}, "mean_difference": 0.115, "mean_absolute_difference_as_percent_of_the_mean_size": 1.2, "mean_absolute_difference_in_changes_between_members_as_percent_of_their_mean_size": 6.3}, "CCSD(T) against ωB97M-V": {"on_each_member's_sign": {"agree": 4, "disagree": 0}, "on_each_pair's_order": {"agree": 6, "disagree": 0}, "mean_difference": 0.2, "mean_absolute_difference_as_percent_of_the_mean_size": 2.0, "mean_absolute_difference_in_changes_between_members_as_percent_of_their_mean_size": 8.2}}}, {"quantity": "the threshold at 0 K of dissociative attachment, with the electron on what remains, in eV", "methods_and_checks": ["A threshold is the least energy that an electron has to bring for the parts at rest, with no barrier or resonance calculated, and a negative one means that the step gives out energy. Single points in PySCF, in a triple-zeta basis with diffuse functions (quadruple zeta for CCSD(T)), on ωB97X-D3(BJ) structures, with a shared spin–orbit shift and, unless the value is vertical, zero-point energy. A member may never have been made. Each ion has the lowest form that any start reached. Other isomers weren't searched for, and may lie lower. Thresholds of attachment aren't checked against measurements."], "members": [{"member": "e⁻ + SiCp → Si⁻ + Cp", "ωB97M-V": 1.8, "PBE0-D3(BJ)": 1.71, "r²SCAN-D4": 1.53, "B2GP-PLYP-D3(BJ)": 1.8, "CCSD(T)": 1.59}, {"member": "e⁻ + SiCpMe → SiMe⁻ + Cp", "ωB97M-V": 2.36, "PBE0-D3(BJ)": 2.13, "r²SCAN-D4": 1.92, "B2GP-PLYP-D3(BJ)": 2.31, "CCSD(T)": 2.18}, {"member": "e⁻ + SiCpMe2 → SiMe2⁻ + Cp", "ωB97M-V": 1.53, "PBE0-D3(BJ)": 1.61, "r²SCAN-D4": 1.51, "B2GP-PLYP-D3(BJ)": 1.69, "CCSD(T)": 1.58}, {"member": "e⁻ + SiCpMe3 → SiMe3⁻ + Cp", "ωB97M-V": 2.38, "PBE0-D3(BJ)": 2.38, "r²SCAN-D4": 2.28, "B2GP-PLYP-D3(BJ)": 2.48, "CCSD(T)": 2.39}], "agreement": {"margin": 0.05, "all methods": {"on_each_member's_sign": {"agree": 4, "disagree": 0}, "on_each_pair's_order": {"agree": 4, "disagree": 0, "too_close_to_tell": 2}}, "PBE0-D3(BJ) against ωB97M-V": {"on_each_member's_sign": {"agree": 4, "disagree": 0}, "on_each_pair's_order": {"agree": 5, "disagree": 0, "too_close_to_tell": 1}, "mean_difference": -0.06, "mean_absolute_difference_as_percent_of_the_mean_size": 5.0, "mean_absolute_difference_in_changes_between_members_as_percent_of_their_mean_size": 32.8}, "r²SCAN-D4 against ωB97M-V": {"on_each_member's_sign": {"agree": 4, "disagree": 0}, "on_each_pair's_order": {"agree": 4, "disagree": 0, "too_close_to_tell": 2}, "mean_difference": -0.208, "mean_absolute_difference_as_percent_of_the_mean_size": 10.3, "mean_absolute_difference_in_changes_between_members_as_percent_of_their_mean_size": 46.0}, "B2GP-PLYP-D3(BJ) against ωB97M-V": {"on_each_member's_sign": {"agree": 4, "disagree": 0}, "on_each_pair's_order": {"agree": 5, "disagree": 0, "too_close_to_tell": 1}, "mean_difference": 0.0525, "mean_absolute_difference_as_percent_of_the_mean_size": 3.8, "mean_absolute_difference_in_changes_between_members_as_percent_of_their_mean_size": 23.5}, "CCSD(T) against ωB97M-V": {"on_each_member's_sign": {"agree": 4, "disagree": 0}, "on_each_pair's_order": {"agree": 4, "disagree": 0, "too_close_to_tell": 2}, "mean_difference": -0.0825, "mean_absolute_difference_as_percent_of_the_mean_size": 5.6, "mean_absolute_difference_in_changes_between_members_as_percent_of_their_mean_size": 31.2}}}]}